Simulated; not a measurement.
{"formula": "CaB2C2", "space_group": "I4/mcm", "property": "point defect", "of": {"defect": "interstitial H"}, "method": {"name": "r²SCAN supercell at one k-point, searched from several starting structures in PBEsol, corrected for its size, and set against HSE06's band edges", "program": "VASP 6.6.1, with our DFT code for the band edges and the permittivity, and pydefect 0.10.1 for the correction", "known_error": "Hydrogen's levels were 0.07 eV from measured ones on average in eight semiconductors; formation energies were 0.5 eV off for Schottky and Frenkel pairs, nearly all in halides, and a like calculation of neutral oxygen vacancies was 0.8 eV off."}, "notes": ["Charges from +1 to −1 were calculated, in a supercell of 80 atoms whose images lie 10.6 Å apart. There, at one mean-value k-point, away from Γ, VASP relaxed nine defect structures with PBEsol, and then, with r²SCAN, the best at each charge that the defect held. A relaxation stops, often at its first step in the second functional, once it is predicted to gain under 4 meV more in the first or 8 meV in the second, and that gain is counted. One that runs out of steps may have up to 50 meV left. The size correction (after Kumagai and Oba) uses a static permittivity of 16 to 20 by axis.", "H₂ is taken as no richer than at 1000 K and 1 bar, and all else is at 0 K.", "Only its likeliest places were calculated, so a lower one may have been missed. Only the nearest neighbours are listed, so longer bonds may be left out."], "structure": {"cell": {"a": 5.346, "c": 7.391}, "sites": [["Ca", "4a", 0, 0, 0.25], ["B", "8h", 0.1385, 0.6385, 0], ["C", "8h", 0.3404, 0.8404, 0]], "relaxed_in": "r²SCAN", "starting_structure": "a calculated one from the Materials Project"}, "values": {"host_band_gap_eV": 1.0, "stable_charges": [1, 0], "transition_levels": [{"charges": "+1/0", "above_valence_band_eV": 0.97, "below_conduction_band_eV": 0.03, "kind": "shallow donor"}], "formation_energy_with_fermi_level_at_valence_band_top_eV": {"+1": 0.54, "0": 1.51, "-1": 2.69}, "formation_energy_with_fermi_level_in_mid_gap_eV": 1.04, "growth_for_these_energies": {"favours_the_defect": "most", "chemical_potentials_from_elements_at_0_K_eV": {"H": -0.71}, "in_equilibrium_with": ["H₂ gas at 1000 K and 1 bar"]}}, "ground_state": {"method": "r²SCAN", "program": "our DFT code", "energy_above_hull_meV_per_atom": 0, "magnetic_order": "none"}, "notes_on_the_results": {"notes": ["Aligned by the mean electrostatic potential, HSE06's valence-band top lies 0.26 eV below r²SCAN's, and its conduction-band bottom 0.05 eV above r²SCAN's, whose gap is 0.68 eV with the supercell's settings. Unless it is said below, a deep level stays put while those edges move, so its depth changes by that edge's shift.", "The level (+1/0) is shallow: no deeper state of its electron was found by a search that began in PBEsol, and a hydrogen-like model with a calculated band mass of 0.64 free-electron masses binds it by roughly 0.025 eV. No negative state was found to be stable in the gap (though the crossing (+1/−1) lies only 0.08 eV inside the conduction band).", "At a charge of +1, it has 1 C at 1.13 Å.", "At a charge of −1 it or the atoms near it can rearrange, but the best such structure that was found misses being stable by 0.19 eV where it comes nearest: it has 1 B at 1.26 Å.", "The remaining notes are on the crystal's structure and ground state.", "At its size, the gap in r²SCAN is typically 20 to 40% too narrow, by our tests, and can be under half the real one."]}, "run_times": {"this_property": ["Our DFT code, r²SCAN single point (10 atoms, 5×5×5 k-mesh): 6 s on 4 vCPUs (AMD EPYC).", "Our DFT code, HSE06 single point with band energies (10 atoms, 5×5×5 k-mesh, bands at 6 k-points): 40 s on 16 vCPUs (AMD EPYC).", "Our DFT code, r²SCAN single point with band energies (10 atoms, 6×6×6 k-mesh, bands at 4 k-points): 8 s on 4 vCPUs (AMD EPYC).", "Our DFT code, r²SCAN DFPT Γ-point phonons, permittivity and Born charges with their ground state (10 atoms, 192 k-points, 9×9×9 k-mesh for the density and further k-points of its own for the field's response): 22 s on 16 vCPUs (AMD EPYC).", "pydefect, finite-size charge corrections, 9 runs: 2 to 4 s each on 4 vCPUs (AMD EPYC), summing to 23 s.", "Its runs, timed or not, include those on the perfect crystal, and any on an element, but not those behind its hull of competing phases."]}}